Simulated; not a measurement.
{"formula": "LiTaO3", "space_group": "P2_13", "property": "refractive index and optical absorption", "method": {"name": "r²SCAN by independent particles, moved to HSE06's gap, without excitons, local fields, phonons or spin–orbit coupling", "program": "dft", "known_error": "In our tests on 54 crystals with direct gaps over 1.2 eV, it missed the refractive index measured below the gap by 3% on average, while Abbe numbers were about a quarter too high, and absorption near the edge was often only half the measured."}, "notes": ["The onsets share the error of HSE06's gap. In our tests on 35 oxides of early transition metals to which it gave over 4 eV, HSE06's gap was always wider than the measured one, mostly an edge of absorption, by 1.0 eV on average.", "Coordinates of k are in the reciprocal axes of the conventional cell.", "The remaining notes are on the crystal's structure and ground state.", "In a wide-gap oxide of Ti, V, Nb, Ta, Mo or W, the gap in r²SCAN is typically 0 to 15% below the measured edge of absorption, by our tests."], "caution": "Some of these results are doubtful; see the notes after them.", "structure": {"cell": {"a": 5.975}, "sites": [["Li", "4a", 0.3757, 0.3757, 0.3757], ["Ta", "4a", 0.084, 0.084, 0.084], ["O", "12b", 0.0061, 0.2781, 0.3512]], "relaxed_in": "r²SCAN", "starting_structure": "a calculated one from the Alexandria database"}, "values": {"refractive_index_at_long_wavelengths": 2.08, "electronic_permittivity": 4.33, "refractive_index_at_589_nm": 2.13, "abbe_number": 30, "onset_of_direct_absorption_at_1_per_μm_eV": 5.31, "onset_above_band_gap_eV": 0.14, "onset_of_direct_absorption_at_10_per_μm_eV": 5.42, "direct_absorption_at_589_nm_per_μm": 0, "efficiency_of_an_ideal_solar_cell_0.5_μm_thick_by_direct_absorption_percent": 0.0}, "measured": ["Measured on LiTaO3 (R3c): electronic permittivity 4.73 (single crystal, at 500 nm, in the basal plane, square of index near 500 nm, not long-wavelength limit).", "Measured on LiTaO3 (R3c): electronic permittivity 4.5 (single crystal, in the basal plane, 300 K, infrared reflectivity fit).", "Measured on LiTaO3 (R3c): electronic permittivity 4.497 (single crystal, in the basal plane, 300 K, polarized infrared reflectivity).", "Measured on LiTaO3 (R3c): refractive index 2.18 (single crystal, at 633 nm, listed as n0).", "Measured on LiTaO3 (R3c): refractive index 2.18."], "ground_state": {"method": "r²SCAN", "program": "dft", "energy_above_hull_meV_per_atom": 48, "magnetic_order": "none"}, "notes_on_the_results": {"notes": ["Every transition is moved up by 1.07 eV, which makes the least direct gap 5.31 eV, as in HSE06. The band gap in HSE06 is 5.17 eV, and without phonons nothing is absorbed between the two.", "The transition across r²SCAN's least direct gap, at a point near k = (0.26, 0, 0.18), is weak: its Kane energy 2|p|²/m is 0.11 eV, as a mean over polarisations. The first transition at that point whose mean Kane energy is 1 eV or more lies 0.58 eV higher.", "Up to 12 eV, the mean ε₂, smoothed by 0.1 eV, has peaks of 7.9 at 6.8 eV, 3.7 at 9.7 eV and 4.2 at 10.8 eV.", "Spin–orbit coupling, which is left out, narrows the least direct gap by 0.09 eV, and may move the onsets by as much.", "The remaining notes are on the crystal's structure and ground state.", "The crystal lies 48 meV per atom above another structure of this formula, a measured one (COD 2101846) in space group R3c."]}, "run_times": {"this_property": ["HSE06 single point with band energies (20 atoms, 32 k-points, bands at 3 k-points): 23 s on 16 vCPUs (AMD EPYC).", "r²SCAN single point with independent-particle optics (20 atoms, 5×5×5 k-mesh, 139 bands, k·p interpolation between the k-points): 39 s on 4 vCPUs (AMD EPYC).", "r²SCAN single point with independent-particle optics (20 atoms, 5×5×5 k-mesh, 1 k-point for the optics, 52 empty bands): 17 s on 4 vCPUs (AMD EPYC).", "Together these used 9.9 vCPU-minutes."]}}